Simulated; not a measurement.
{"formula": "NbV4B6", "space_group": "Cmmm", "property": "relaxed structure and formation energy", "method": {"name": "r²SCAN", "program": "dft", "known_error": "On alloys and other crystals with few anions or none in our tests, it missed measured formation enthalpies by 0.05 eV per atom and volumes by 1.5% on average. Its competing phases and elements may have used any of our builds. Put on one zero, their energies agreed within 0.13 meV per atom in nine of ten, but about one magnetic run in fifty ended in another state."}, "notes": ["A learned potential took the relaxation's first steps, and DFT finished it. No distortion of lower symmetry was looked for, except any that an order of spins or orbitals brings, so the crystal may be unstable against one.", "The hull is built from a list of measured and predicted phases of these elements, in the same method. Most of those were relaxed by a learned potential and then loosely by DFT, which in a few left the potential's cell as it was.", "In our tests the cohesive energies of 22 transition metals missed by 0.4 eV per atom on average, and a compound carries its elements' errors in proportion.", "The states at the Fermi level are averaged over about 0.1 eV.", "A label such as V1 counts that element's sites, in the structure's order.", "The formation energy is relative to bcc Nb, bcc V and α-rhombohedral B.", "Our list of phases has no other structure of this formula, so none was compared."], "structure": {"cell": {"a": 3.007, "b": 21.382, "c": 3.108}, "sites": [["Nb", "2a", 0, 0, 0], ["V", "4i", 0, 0.3813, 0], ["V", "4j", 0, 0.1957, 0.5], ["B", "4i", 0, 0.2736, 0], ["B", "4j", 0, 0.0884, 0.5], ["B", "4j", 0, 0.456, 0.5]], "relaxed_in": "r²SCAN", "before_relaxation": {"source": "a calculated one from the Open Quantum Materials Database", "space_group": "Cmmm", "cell": {"a": 3.012, "b": 21.439, "c": 3.116}, "sites": [["Nb", "2a", 0, 0, 0], ["V", "4i", 0, 0.3809, 0], ["V", "4j", 0, 0.1957, 0.5], ["B", "4i", 0, 0.2735, 0], ["B", "4j", 0, 0.0885, 0.5], ["B", "4j", 0, 0.4558, 0.5]]}}, "values": {"formation_energy_eV_per_atom": -0.87, "energy_above_hull_meV_per_atom": 15, "cohesive_energy_eV_per_atom": 6.53, "band_gap_eV": 0.0, "states_at_fermi_level_per_eV_per_atom": 0.32, "unenhanced_sommerfeld_coefficient_mJ_per_K2_per_mol_of_atoms": 0.76, "density_g_per_cm3": 6.01, "volume_Å3_per_atom": 9.08, "magnetic_order": "none", "dimensions_of_bonding": 3, "is_polar": false, "nearest_neighbours_Å": {"B–B": 1.78, "V–B": 2.23, "Nb–B": 2.36}, "neighbours": {"Nb": "12 B (8 at 2.36 and 4 at 2.45 Å), 4 V at 2.95 Å and 4 Nb (2 at 3.01 and 2 at 3.11 Å)", "V1": "7 B (2 at 2.23, 4 at 2.26 and 1 at 2.30 Å), 8 V (4 at 2.72, 2 at 3.01 and 2 at 3.11 Å) and 2 Nb at 2.95 Å", "V2": "7 B (4 at 2.26, 2 at 2.28 and 1 at 2.30 Å) and 10 V at 2.72 to 3.11 Å", "B1": "2 B at 1.81 Å (112° apart) and 7 V (4 at 2.26, 2 at 2.28 and 1 at 2.30 Å)", "B2": "2 B at 1.78 Å (115° apart), 5 V (4 at 2.26 and 1 at 2.30 Å) and 2 Nb at 2.45 Å", "B3": "3 B (2 at 1.78 and 1 at 1.88 Å), 2 V at 2.23 Å and 4 Nb at 2.36 Å"}, "lowest_mixture_of_other_formulas": [{"formula": "V3B4", "space_group": "P-4m2", "share_of_atoms": 0.424, "formation_energy_eV_per_atom": -0.882, "structure_is_from": "our own calculations"}, {"formula": "VB", "space_group": "Cmcm", "share_of_atoms": 0.364, "formation_energy_eV_per_atom": -0.917, "structure_is_from": "the Materials Project"}, {"formula": "Nb3B4", "space_group": "Immm", "share_of_atoms": 0.212, "formation_energy_eV_per_atom": -0.837, "structure_is_from": "the Materials Project"}], "energy_above_that_mixture_meV_per_atom": 15}, "notes_on_the_results": {"notes": ["The relaxed crystal is itself among the listed phases, one from OQMD.", "No lower state came from starting with parallel spins."]}, "run_times": {"relaxation_and_ground_state": ["The learned potential PET-OMat, first guess at the structure, which DFT may not use (11 atoms): 7 s on 4 vCPUs (Intel Xeon).", "r²SCAN single point, 2 runs (11 atoms): 11 s (120 k-points, spin-polarised) and 11 s (495 k-points, light settings) on 4 vCPUs.", "r²SCAN single point, 3 runs (11 atoms): from 5 s (495 k-points, spin-polarised, light settings) to 7 s (1,040 k-points) on 16 vCPUs (AMD EPYC), summing to 18 s.", "r²SCAN relaxation (11 atoms, 432 k-points, 6 steps): 9 s on 16 vCPUs (AMD EPYC).", "r²SCAN single point with band energies (11 atoms, 585 k-points, bands at 463 k-points): 11 s on 16 vCPUs (AMD EPYC).", "Together these used 12 vCPU-minutes."]}}